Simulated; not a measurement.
{"formula": "Rb2MoO2F4", "space_group": "Ama2", "property": "point defect", "of": {"defect": "O vacancy"}, "method": {"name": "HSE06 supercell at one k-point, with the atoms held where r²SCAN left them after a search in PBEsol, and corrected for its size, with a higher spin's energy counted from its closed shell's by a second code", "program": "VASP 6.6.1, with our DFT code for the band gap and the permittivities, our DFT code for the energy of a higher spin against its closed shell, and pydefect 0.10.1 for the correction", "known_error": "Seven anion vacancies' levels were 0.5 eV from measured ones on average. None of those checks against measurement had a state whose energy was counted from its closed shell's by a second code, as one is here."}, "notes": ["Charges from +2 to 0 were calculated, in a supercell of 72 atoms whose images lie 10.4 Å apart. There, at one mean-value k-point, away from Γ, VASP relaxed six defect structures with PBEsol, and then, with r²SCAN, the best at each charge that the defect held. A relaxation stops, often at its first step in the second functional, once it is predicted to gain under 4 meV more in the first or 8 meV in the second, and that gain is counted. One that runs out of steps may have up to 50 meV left. The size correction (after Kumagai and Oba) uses a static permittivity of 6.1 to 7.8 by axis.", "In such a compound of Mo, HSE06's gap may be too wide as well as too narrow, and the levels' depths err with it.", "The remaining notes are on the crystal's structure and ground state.", "In a wide-gap oxide of Ti, V, Nb, Ta, Mo or W, the gap in r²SCAN is typically 0 to 15% below the measured edge of absorption, by our tests."], "caution": "Some of these results are doubtful; see the notes after them.", "values": {"host_band_gap_eV": 5.11, "stable_charges": [2, 1, 0], "further_charges_may_be_stable": true, "transition_levels": [{"charges": "+2/+1", "above_valence_band_eV": 1.3, "below_conduction_band_eV": 3.81}, {"charges": "+1/0", "above_valence_band_eV": 4.16, "below_conduction_band_eV": 0.96}]}, "structure": {"cell": {"a": 7.06, "b": 14.106, "c": 6.044}, "sites": [["Rb", "4b", 0.25, 0.0475, 0], ["Rb", "4b", 0.25, 0.2282, 0.4877], ["Mo", "4b", 0.25, 0.385, 0.0106], ["O", "8c", 0.0619, 0.3839, 0.1918], ["F", "4b", 0.25, 0.018, 0.458], ["F", "4b", 0.25, 0.2475, 0.974], ["F", "8c", 0.0694, 0.378, 0.7449]], "relaxed_in": "r²SCAN", "starting_structure": "a calculated one from the Materials Project"}, "ground_state": {"method": "r²SCAN", "program": "our DFT code", "energy_above_hull_meV_per_atom": 0, "magnetic_order": "none"}, "notes_on_the_results": {"notes": ["VASP then ran HSE06 on three of the defect's structures and on the perfect cell, with the atoms held. Those are the states that were stable in r²SCAN or might become so, and the hybrid hasn't tested any other charge. The valence-band top is the perfect cell's highest level, moved by r²SCAN's step from its k-point to the true top, and the gap of 5.1 eV is HSE06's by our DFT code.", "As the Fermi level rises through the gap, the defect's charge goes from +2 to +1, then 0. (+2/+1) lies 1.30 eV above the valence-band top and 3.81 eV below the conduction-band bottom. (+1/0) lies 4.16 eV above the valence-band top and 0.96 eV below the conduction-band bottom. No negative state was found to be stable in the gap.", "At a charge of +2, one F atom nearby moves 1.7 Å towards the site, and then has 1 Mo at 1.86 Å, while 2 other F atoms move 1.0 to 1.2 Å. At a charge of +1, with one unpaired electron and 84% of the atoms' spin on one Mo, one F atom nearby moves 1.8 Å towards the site, and then has 1 Mo at 1.91 Å, while one other F atom moves 1.1 Å. At a charge of 0, with two unpaired electrons and 77% of the atoms' spin on two Mo, one F atom nearby moves 1.5 Å towards the site, and then has 1 Mo at 1.93 Å and 1 Rb at 2.80 Å, while 2 other F atoms move 0.9 to 1.2 Å.", "Where a closed shell's last filled and first empty orbitals lay close in energy and were at least partly localised, our DFT code relaxed it in r²SCAN both without spin and as a triplet. For the charge of 0, where they lay 0.05 eV apart, the triplet was then relaxed in VASP too, and there it lies 0.39 eV lower than the closed shell, and so takes its place. Our DFT code then ran HSE06 on both spins, each held at its own structure in r²SCAN. The higher spin's energy is VASP's for the closed shell plus our DFT code's difference, and its atoms' spins are our DFT code's, by Hirshfeld's partition. In HSE06 the triplet at 0 is 0.75 eV lower than the closed shell, and takes its place. No state with opposed spins and no net moment was sought.", "No run was made at a negative charge, since the search stops where PBEsol shows no level of the defect's own for more electrons, so such a state isn't ruled out.", "Each charge's spin was chosen at a k-point that splits degenerate levels, and in PBEsol unless another came close there or a triplet was run as above, so a higher one may be the true one. Only the nearest neighbours are listed, so longer bonds may be left out.", "Another form of this crystal is 1 meV per atom lower, so this one may be unstable to a distortion that this supercell can't hold."]}, "run_times": {"this_property": ["Our DFT code, r²SCAN single point (18 atoms, 36 k-points): 19 s on 4 vCPUs (Intel Xeon).", "Our DFT code, HSE06 single point with band energies (18 atoms, 3×3×3 k-mesh, bands at 2 k-points): 37 s on 16 vCPUs (AMD EPYC).", "Our DFT code, r²SCAN single point with band energies (18 atoms, 72 k-points, bands at 4 k-points): 32 s on 4 vCPUs (Intel Xeon).", "Our DFT code, r²SCAN DFPT Γ-point phonons, permittivity and Born charges with their ground state (18 atoms, 36 k-points, further k-points of its own for the field's response): 31 s on 16 vCPUs (AMD EPYC).", "pydefect, finite-size charge corrections, 8 runs: 2 to 3 s each on 4 vCPUs, summing to 21 s.", "Our DFT code, r²SCAN relaxation of a supercell's atoms, to compare its spins, 2 runs (71 atoms, 1 k-point): 2.4 min (5 steps) and 16 min (spin-polarised, 10 steps) on 4 vCPUs (Intel Xeon).", "Our DFT code, HSE06 single point of a supercell, to compare its spins, 2 runs (71 atoms, 1 k-point): 12 min and 19 min (spin-polarised) on 4 vCPUs (Intel Xeon).", "Its runs, timed or not, include those on the perfect crystal, and the semilocal search for the defect's structures."]}}